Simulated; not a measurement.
{"formula": "Rb3U3ZrS8", "space_group": "R-3m", "property": "magnetic ground state among collinear orders", "method": {"name": "r²SCAN+rVV10", "program": "dft", "known_error": "On compounds of Ce, Yb and the actinides in our tests, it told rightly whether a magnet has a net moment or is an antiferromagnet in 29 of 41, and gave moments to 30 of 43 that have no magnetic order. Its competing phases and elements may have used any of our builds. Put on one zero, their energies agreed within 0.13 meV per atom in nine of ten, but about one magnetic run in fifty ended in another state."}, "notes": ["The moments are spins alone, and a site's is that within a sphere whose radius is about 0.4 of its atom's shortest bond.", "The values with spin–orbit coupling rest on a further run, with no atom moved and the spins started along c. All the others leave it out. A small change in an actinide's spin doesn't show that the coupling matters little.", "The polarisation is averaged over about 0.1 eV.", "A partly filled 5f shell has several states in r²SCAN, and a calculation can end in one that is up to 0.1 eV per atom above the lowest, with another gap and another ranking of the magnetic orders.", "The moments on uranium are the spins alone, without the orbital moment, which opposes the spin and is usually as large or larger. The real moments on uranium, and their order, may be quite different, or they may vanish.", "r²SCAN+rVV10 can give a metal moments that are too large, or that the real one lacks, and can choose the wrong order."], "caution": "Some of these results are doubtful; see the notes after them.", "structure": {"cell": {"a": 7.966, "c": 23.47}, "sites": [["Rb", "9d", 0.5, 0, 0.5], ["U", "9e", 0.5, 0, 0], ["Zr", "3a", 0, 0, 0], ["S", "6c", 0, 0, 0.2662], ["S", "18h", 0.1574, 0.8426, 0.0631]], "relaxed_in": "r²SCAN+rVV10", "starting_structure": "a calculated one from the Alexandria database"}, "values": {"magnetic_order": "ferromagnetic", "kind_of_order_is_decided_in_this_method": false, "net_moment_μB_per_formula_unit": 9.0, "magnetisation_T": 0.24, "site_moments_μB": {"U": 2.41, "Zr": 0.24}, "spin_polarisation_at_fermi_level_percent": 92, "with_spin_orbit": {"sizes_of_spin_moments_μB": {"U": 2.26, "Zr": 0.26}, "net_spin_moment_μB_per_formula_unit": 8.64}, "without_it_on_the_same_k_points": {"sizes_of_spin_moments_μB": {"U": 2.41, "Zr": 0.24}, "net_spin_moment_μB_per_formula_unit": 8.99}, "list_of_orders": [{"order": "parallel spins", "energy_meV_per_magnetic_atom": 0}, {"order": "spins opposed in none of the U–U pairs at 3.98 Å and all at 8.15 Å", "energy_meV_per_magnetic_atom": 0.6}, {"order": "spins opposed in 1/3 of the U–U pairs at 3.98 Å and 5/6 at 8.15 Å", "energy_meV_per_magnetic_atom": 14.9}, {"order": "spins opposed in 1/3 of the U–U pairs at 3.98 Å and 2/3 at 8.15 Å", "energy_meV_per_magnetic_atom": 15.6}]}, "ground_state": {"method": "r²SCAN+rVV10", "program": "dft", "energy_above_hull_meV_per_atom": 18}, "notes_on_the_results": {"notes": ["By their coarse meshes of k-points, the list's energies can be several meV off.", "The magnetic order is undecided, since the lowest states are too close to rank with confidence. One of them has opposed spins and no net moment, and the values are for another.", "This is the lowest state found from seven collinear starts. The list's distances and energies, per U, are from rougher runs with fewer k-points, on the structure relaxed from parallel spins. With the full k-points, and relaxed only where that promised a gain, the best other state lies 0.1 meV per U higher. The list leaves out further states, from +34 up.", "The minority spin has a gap of 2.70 eV, with the Fermi level within 0.05 eV of its upper edge. r²SCAN puts the filled 5f levels of uranium too high and the empty ones too low, which can close a gap, and then makes its magnetic order and spin polarisation unreliable.", "The ground state's bands, in r²SCAN+rVV10, touch or overlap only slightly, and that functional can close a real gap."]}}